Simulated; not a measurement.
{"formula": "Mn2SnS4", "space_group": "Cmmm", "property": "shifts of the vibrations at Γ with pressure", "method": {"name": "harmonic modes at Γ, from force constants by displacements in r²SCAN, in cells with 2% less and more volume, with the shape and atoms relaxed, in the same magnetic order", "program": "The DFT code, with our own scripts for the modes and their slopes", "known_error": "We haven't tested a magnet's slopes against measurement, but in 14 insulators without moments, half of 62 measured slopes, all under 10 cm⁻¹ per GPa, were met within 0.4."}, "notes": ["A Grüneisen parameter is −d ln ν/d ln V, and a slope is that times the frequency over the bulk modulus, both at zero pressure and 0 K.", "In our tests, two codes' Grüneisen parameters differed by up to 0.15 for lines above 170 cm⁻¹, and mostly by up to 0.4 for those from 90 to 150, and none under 90 was compared. For a line near 90 cm⁻¹ that pressure softens fast, they were −5.9 and −4.4.", "Polar modes are taken at their transverse frequencies.", "The values leave out spin–orbit coupling.", "The remaining notes are on the crystal's structure and ground state.", "r²SCAN can choose the wrong magnetic order, or give one to a crystal that really has none."], "caution": "The crystal's structure or ground state is in some doubt; see the notes after the results.", "structure": {"cell": {"a": 7.361, "b": 10.434, "c": 3.666}, "sites": [["Mn", "4e", 0.25, 0.25, 0], ["Sn", "2c", 0.5, 0, 0.5], ["S", "4g", 0.2564, 0, 0], ["S", "4j", 0, 0.2559, 0.5]], "relaxed_in": "r²SCAN", "starting_structure": "a calculated one from the Materials Project"}, "values": {"highest_mode_slope_cm-1_per_GPa": 2.5, "highest_mode_gruneisen_parameter": 0.48, "least_gruneisen_parameter_of_modes_from_50_cm-1": 0.22, "modes": [{"frequency_cm-1": 75, "symmetry": "B3u", "allowed_in": "infrared", "gruneisen_parameter": 1.4, "slope_cm-1_per_GPa": 1.8, "kinetic_energy_and_motion": "Mn 60%, Sn 29%"}, {"frequency_cm-1": 92, "symmetry": "B1u", "allowed_in": "infrared", "gruneisen_parameter": 0.8, "slope_cm-1_per_GPa": 1.3, "kinetic_energy_and_motion": "Mn 50%, Sn 38%"}, {"frequency_cm-1": 105, "symmetry": "B2u", "allowed_in": "infrared", "gruneisen_parameter": 1.3, "slope_cm-1_per_GPa": 2.3, "kinetic_energy_and_motion": "Mn 64%, Sn 32%"}, {"frequency_cm-1": 117, "symmetry": "Au", "allowed_in": "neither Raman nor infrared", "gruneisen_parameter": 2.5, "slope_cm-1_per_GPa": 4.9, "kinetic_energy_and_motion": "Mn 100%"}, {"frequency_cm-1": 155, "symmetry": "B3u", "allowed_in": "infrared", "gruneisen_parameter": 1.5, "slope_cm-1_per_GPa": 4.0, "kinetic_energy_and_motion": "Mn 85%"}, {"frequency_cm-1": 160, "symmetry": "B3g", "allowed_in": "Raman", "gruneisen_parameter": 2.6, "slope_cm-1_per_GPa": 7.2, "kinetic_energy_and_motion": "S 100%; stretches Mn–S"}, {"frequency_cm-1": 162, "symmetry": "B1g", "allowed_in": "Raman", "gruneisen_parameter": 3.3, "slope_cm-1_per_GPa": 9.2, "kinetic_energy_and_motion": "S 100%; stretches Mn–S"}, {"frequency_cm-1": 169, "symmetry": "B2u", "allowed_in": "infrared", "gruneisen_parameter": 1.8, "slope_cm-1_per_GPa": 5.3, "kinetic_energy_and_motion": "Mn 76%, S 24%; stretches Mn–S"}, {"frequency_cm-1": 178, "symmetry": "B1u", "allowed_in": "infrared", "gruneisen_parameter": 2.5, "slope_cm-1_per_GPa": 7.6, "kinetic_energy_and_motion": "S 69%, Mn 18%; stretches Mn–S"}, {"frequency_cm-1": 191, "symmetry": "B2g", "allowed_in": "Raman", "gruneisen_parameter": 0.66, "slope_cm-1_per_GPa": 2.1, "kinetic_energy_and_motion": "S 100%; stretches Sn–S"}, {"frequency_cm-1": 221, "symmetry": "B3u", "allowed_in": "infrared", "gruneisen_parameter": 2.27, "slope_cm-1_per_GPa": 8.6, "kinetic_energy_and_motion": "S 80%, Mn 18%; stretches Mn–S"}, {"frequency_cm-1": 236, "symmetry": "B1u", "allowed_in": "infrared", "gruneisen_parameter": 0.9, "slope_cm-1_per_GPa": 3.6, "kinetic_energy_and_motion": "S 83%, Sn 16%; stretches Sn–S"}, {"frequency_cm-1": 239, "symmetry": "Ag", "allowed_in": "Raman", "gruneisen_parameter": 0.22, "slope_cm-1_per_GPa": 0.9, "kinetic_energy_and_motion": "S 100%; stretches Sn–S"}, {"frequency_cm-1": 250, "symmetry": "B2u", "allowed_in": "infrared", "gruneisen_parameter": 0.87, "slope_cm-1_per_GPa": 3.7, "kinetic_energy_and_motion": "S 51%, Mn 27%, Sn 23%; stretches Mn–S"}, {"frequency_cm-1": 299, "symmetry": "B2u", "allowed_in": "infrared", "gruneisen_parameter": 0.68, "slope_cm-1_per_GPa": 3.5, "kinetic_energy_and_motion": "S 85%; stretches Sn–S"}, {"frequency_cm-1": 301, "symmetry": "B1g", "allowed_in": "Raman", "gruneisen_parameter": 1.14, "slope_cm-1_per_GPa": 5.9, "kinetic_energy_and_motion": "S 100%; stretches Mn–S"}, {"frequency_cm-1": 307, "symmetry": "B3u", "allowed_in": "infrared", "gruneisen_parameter": 0.51, "slope_cm-1_per_GPa": 2.7, "kinetic_energy_and_motion": "S 60%, Sn 34%; stretches Sn–S"}, {"frequency_cm-1": 307, "symmetry": "Ag", "allowed_in": "Raman", "gruneisen_parameter": 0.48, "slope_cm-1_per_GPa": 2.5, "kinetic_energy_and_motion": "S 100%; stretches Sn–S"}], "bulk_modulus_GPa": 58, "percent_change_of_axes_for_1_percent_of_volume": {"a": 0.45, "b": 0.32, "c": 0.24}}, "ground_state": {"method": "r²SCAN", "program": "dft", "energy_above_hull_meV_per_atom": 19, "magnetic_order": "antiferromagnetic"}, "notes_on_the_results": {"notes": ["A separate calculation of its harmonic spectrum, by frozen waves, found no imaginary mode at its own wavevectors.", "The remaining notes are on the crystal's structure and ground state.", "Without a U, the gap in r²SCAN of a compound with moments on an open d shell can be several times too narrow."]}, "run_times": {"this_property": ["r²SCAN relaxation in a fixed cell, 6 runs (7 atoms, 250 k-points, spin-polarised): from 8 s (1 step) to 19 s (4 steps) on 16 vCPUs (AMD EPYC), summing to 73 s.", "r²SCAN finite-difference Γ-point phonons with their ground state, 3 runs (7 atoms, 144 k-points, spin-polarised): 63 to 67 s each on 16 vCPUs (AMD EPYC), summing to 3.2 min.", "Together these used 71 vCPU-minutes."]}}